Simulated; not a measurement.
{"formula": "C16H18O2", "space_group": "C2/c", "property": "Bader charges", "method": {"name": "r²SCAN+rVV10, with Bader's analysis of the density", "program": "our DFT code", "known_error": "In our tests on over 100 crystals, our DFT code's and VASP's mean charges of an element differed by 0.01 e in the median, and by about 0.3 e at most, in perchlorates, where our DFT code's match a calculation with all the electrons."}, "notes": ["Sites are numbered by element in the order of the structure's list, and are given only where an element's atoms differ by 0.05 e or more.", "A Bader charge is not an oxidation state: in a salt it's usually smaller, and in an alloy it also counts how the atoms share the space.", "Our own script averages the atoms' charges, and gives any maximum of the density on a bond between two like atoms of a non-metal or metalloid to those atoms.", "The remaining notes are on the crystal's structure and ground state.", "In a crystal of molecules, the gap in r²SCAN+rVV10 was typically 35 to 45% narrower than by G₀W₀ in our tests."], "structure": {"cell": {"a": 26.16, "b": 5.361, "c": 9.159, "beta": 97.23}, "sites": [["C", "8f", 0.0258, -0.0082, 0.2222], ["C", "8f", 0.0725, 0.228, 0.0635], ["C", "8f", 0.0745, 0.4372, 0.9734], ["C", "8f", 0.1137, 0.0615, 0.0811], ["C", "8f", 0.1172, 0.4767, 0.9011], ["C", "8f", 0.1561, 0.1048, 1.0062], ["C", "8f", 0.1588, 0.3111, 0.9153], ["C", "8f", 0.2041, 0.3581, 0.8332], ["H", "8f", 0.0298, 0.1827, 0.6623], ["H", "8f", 0.042, 0.4361, 0.4583], ["H", "8f", 0.0569, 0.0024, 0.3137], ["H", "8f", 0.1131, 0.1025, 0.6497], ["H", "8f", 0.1182, 0.361, 0.3308], ["H", "8f", 0.1876, -0.0285, 0.0187], ["H", "8f", 0.1918, 0.377, 0.7149], ["H", "8f", 0.2234, 0.4671, 0.3685], ["H", "8f", 0.2325, 0.2085, 0.8501], ["O", "8f", 0.0285, 0.2007, 0.127]], "relaxed_in": "r²SCAN+rVV10", "starting_structure": "a measured one from the Crystallography Open Database"}, "values": {"mean_charges_e": {"C": 0.1, "H": 0.04, "O": -1.16}, "charges_of_unlike_sites_e": {"C1": 0.48, "C2": 0.48, "C3": -0.04, "C4": -0.04, "C5": -0.05, "C6": -0.04, "C7": -0.01, "C8": -0.01, "H1": 0.05, "H2": 0.09, "H3": 0.06, "H4": 0.07, "H5": 0.05, "H6": 0.03, "H7": 0.02, "H8": 0.01, "H9": 0.02}, "mean_basin_volumes_Å3": {"C": 10.2, "H": 6.7, "O": 13.6}}, "ground_state": {"method": "r²SCAN+rVV10", "program": "our DFT code", "energy_above_hull_meV_per_atom": 160, "magnetic_order": "none"}, "notes_on_the_results": {"notes": ["The basins leave out 2% of the cell, where the density is under 0.001 electrons per bohr³.", "The remaining notes are on the crystal's structure and ground state.", "Its volume ends 9% smaller than in the measured structure from which it began. The calculation leaves out thermal and zero-point expansion."]}, "run_times": {"this_property": ["Our DFT code, r²SCAN+rVV10 single point with Bader charges (72 atoms, 80 k-points): 32 s on 16 vCPUs (Intel Xeon)."]}}